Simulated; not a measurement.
{"formula": "Al2Mo3O12", "space_group": "Pbcn", "property": "surface energy and band edges", "of": {"face": "(0 0 1)", "termination": "0.5 O (out of MoO), with half a plane of O at 0.45 Å, O at 0.69 Å, half a plane of Mo at 1.21 Å, half a plane of O at 1.97 Å, MoO0.5 (out of MoO) at 2.40 Å and O at 2.64 Å beneath it as cut"}, "method": {"name": "r²SCAN on a slab", "program": "dft"}, "notes": ["The cut isn't flat, but goes round some atoms.", "The cut breaks 7.1 Al–O (1.88 to 1.90 Å) bonds per nm², for the two new faces together.", "The slab is bare and stoichiometric. A learned potential (PET-OMat) chose its cut and starting positions, from which r²SCAN relaxed it, with its middle held.", "The remaining notes are on the crystal's structure and ground state.", "In a wide-gap oxide of Ti, V, Nb, Ta, Mo or W, the gap in r²SCAN is typically 0 to 15% below the measured edge of absorption, by our tests."], "caution": "Some of these results are doubtful; see the notes after them.", "values": {"surface_energy_J_per_m2": null, "ionisation_energy_eV": null, "electron_affinity_eV": null}, "structure": {"cell": {"a": 12.541, "b": 9.048, "c": 9.13}, "sites": [["Al", "8d", 0.1195, 0.2502, 0.0356], ["Mo", "4c", 0, 0.5242, 0.25], ["Mo", "8d", 0.1452, 0.1019, 0.3799], ["O", "8d", 0.0208, 0.1796, 0.4239], ["O", "8d", 0.0628, 0.3652, 0.8825], ["O", "8d", 0.0965, 0.4102, 0.1667], ["O", "8d", 0.1401, 0.0906, 0.9069], ["O", "8d", 0.1722, 0.1365, 0.1935], ["O", "8d", 0.2439, 0.1802, 0.4929]], "relaxed_in": "r²SCAN", "starting_structure": "a calculated one from the Materials Project", "slab": {"atoms": 204, "thickness_A": 27.4, "surface_cell": {"a": 9.05, "b": 12.54, "gamma": 90.0}}}, "ground_state": {"method": "r²SCAN", "program": "dft", "energy_above_hull_meV_per_atom": 0, "magnetic_order": "none"}, "notes_on_the_results": {"notes": ["More than 3.5 Å below the face, neighbouring atoms move 0.7 Å against each other as the slab relaxes, so it may no longer be a piece of this crystal. So its figures are unreliable, and none is given as a value."], "on_the_method": {"known_error": "None applies, since it gives no value."}}, "run_times": {"this_property": ["The learned potential PET-OMat, first guess at the structure, which DFT may not use (68 atoms): 12 s on 4 vCPUs (AMD EPYC).", "The learned potential PET-OMat, screening and relaxations of candidate slabs, 6 runs: from 10 s (at most 128 atoms) to 23 min (at most 200 atoms, 8 faces) on 16 vCPUs (AMD EPYC), summing to 40 min.", "r²SCAN relaxation in a fixed cell, 6 runs (4 k-points, cell with vacuum): from 35 s (68 atoms, 7 steps) to 5.8 min (204 atoms, 10 steps) on 16 vCPUs (AMD EPYC), summing to 15 min.", "r²SCAN single point, 11 runs: from 13 s (68 atoms, 18 k-points) to 2.3 min (204 atoms, 6 k-points, cell with vacuum) on 16 vCPUs (AMD EPYC), summing to 10 min.", "r²SCAN single point with band energies, 4 runs: from 12 s (68 atoms, 8 k-points, bands at 1 k-point) to 7.5 min (204 atoms, 6 k-points, bands at 14 k-points, cell with vacuum) on 16 vCPUs, summing to 14 min.", "HSE06 single point with band energies (68 atoms, 4 k-points, bands at 2 k-points): 36 s on 32 vCPUs (AMD EPYC).", "HSE06 single point (68 atoms, 4 k-points, cell with vacuum): 34 min on 16 vCPUs (AMD EPYC).", "HSE06 single point (136 atoms, 2 k-points, cell with vacuum): 75 min on 32 vCPUs (Intel Xeon).", "Together these used 70 vCPU-hours.", "These runs were for 3 cuts of its faces together."]}}